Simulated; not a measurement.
{"formula": "Cd2ZnO3", "space_group": "Imm2", "property": "point defect", "of": {"defect": "interstitial Zn"}, "method": {"name": "HSE06 supercell at one k-point, with the atoms held where r²SCAN left them after a search in PBEsol, and corrected for its size", "program": "VASP 6.6.1, with our DFT code for the band gap and the permittivities, and pydefect 0.10.1 for the correction"}, "notes": ["A shallow level's depth isn't the hybrid's own, since the model takes its mass and permittivity from the study in r²SCAN.", "The remaining notes are on the crystal's structure and ground state.", "The gap of an oxide of Zn, Cd, In or tetravalent Sn in r²SCAN is often half the real one."], "caution": "Some of these results are doubtful; see the notes after them.", "structure": {"cell": {"a": 3.42, "b": 10.414, "c": 4.924}, "sites": [["Cd", "4d", 0, 0.3369, 0], ["Zn", "2a", 0, 0, 0.0044], ["O", "2b", 0, 0.5, 0.7157], ["O", "4d", 0, 0.1548, 0.7773]], "relaxed_in": "r²SCAN", "starting_structure": "a calculated one from the Alexandria database"}, "values": {"host_band_gap_eV": 1.26, "stable_charges": [2, 1, 0], "further_charges_may_be_stable": true, "transition_levels": [{"charges": "+2/+1", "above_valence_band_eV": 1.22, "below_conduction_band_eV": 0.04, "kind": "shallow donor"}, {"charges": "+1/0", "above_valence_band_eV": 1.25, "below_conduction_band_eV": 0.01, "kind": "shallow donor"}]}, "ground_state": {"method": "r²SCAN", "program": "our DFT code", "energy_above_hull_meV_per_atom": 77, "magnetic_order": "none"}, "notes_on_the_results": {"notes": ["Charges from +2 to 0 were calculated, in a supercell of 54 atoms whose images lie 10.3 Å apart. There, at one mean-value k-point, away from Γ, VASP relaxed six defect structures with PBEsol, and then, with r²SCAN, the best at each charge that the defect held. A relaxation stops, often at its first step in the second functional, once it is predicted to gain under 4 meV more in the first or 8 meV in the second, and that gain is counted. One that runs out of steps may have up to 50 meV left. The size correction (after Kumagai and Oba) uses a static permittivity of 11.1 to 11.8 by axis, from our DFT code's perturbation theory with r²SCAN. That functional gives this crystal a direct gap of only 0.23 eV, so the permittivity is a rough one, from a coarse k-mesh that avoids the points of high symmetry.", "VASP then ran HSE06 on two of the defect's structures and on the perfect cell, with the atoms held. Those are the states that were stable in r²SCAN or might become so, and the hybrid hasn't tested any other charge. The valence-band top is the perfect cell's highest level, moved by r²SCAN's step from its k-point to the true top, and the gap of 1.3 eV is HSE06's by our DFT code.", "As the Fermi level rises through the gap, the defect's charge goes from +2 to +1, then 0. (+2/+1) is shallow: no deeper state of its electron was found, and a hydrogen-like model with a calculated band mass of 0.1 free-electron masses binds it by roughly 0.042 eV. (+1/0) is shallow: no deeper state of its electron was found, and a hydrogen-like model with a calculated band mass of 0.1 free-electron masses binds it by roughly 0.011 eV. No negative state was found to be stable in the gap.", "Counting from the valence-band top, the study from r²SCAN's energies, in the same gap, has (+2/+1) shallow, about 0.042 eV from the conduction-band bottom by a hydrogen-like model; (+1/0) shallow, about 0.011 eV from the conduction-band bottom by a hydrogen-like model.", "At a charge of +2, it has 4 O at 1.97 to 2.00 Å.", "In HSE06 some of the charge is in a band at a charge of +1, so that state is left out.", "No run was made at a negative charge, since the search stops where PBEsol shows no level of the defect's own for more electrons, so such a state isn't ruled out.", "These further numbers aren't settled. A state at a charge of +1 isn't counted, since some of the charge is in a band. If it is counted, then by HSE06's own states, at +2 and +1, (+2/+1) lies 0.32 eV inside the conduction band. The energy of so spread an electron depends on the cell. At its one k-point, the perfect crystal's lowest empty level lies 1.12 eV above the conduction-band bottom, and the electron gains up to 0.17 eV by exchange with itself.", "Only its likeliest places were calculated, so a lower one may have been missed. With so narrow a gap in r²SCAN the bands are far from parabolic, so the band mass is rough, and so is a shallow level's depth. Only the nearest neighbours are listed, so longer bonds may be left out."], "on_the_method": {"known_error": "This sort of defect wasn't checked systematically, but donors' levels deeper than 0.1 eV were 0.3 eV from measured ones on average, and anion vacancies' 0.5 eV."}}, "run_times": {"this_property": ["Our DFT code, r²SCAN single point (6 atoms, 120 k-points): 5 s on 4 vCPUs (Intel Xeon 6975P-C).", "Our DFT code, HSE06 single point (6 atoms, 243 k-points): 35 s on 16 vCPUs (AMD EPYC).", "Our DFT code, r²SCAN single point with band energies (6 atoms, 243 k-points, bands at 4 k-points): 11 s on 4 vCPUs (Intel Xeon 6975P-C).", "Our DFT code, r²SCAN DFPT permittivity and Born charges with their ground state (6 atoms, 135 k-points): 6.2 min on 4 vCPUs (AMD EPYC 7R32).", "Our DFT code, r²SCAN DFPT Γ-point phonons with their ground state (6 atoms, 135 k-points): 12 min on 4 vCPUs (Intel Xeon 6975P-C).", "pydefect, finite-size charge corrections, 7 runs: 2 to 3 s each on 4 vCPUs, summing to 19 s.", "Its runs, timed or not, include those on the perfect crystal, and the semilocal search for the defect's structures."]}}